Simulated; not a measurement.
{"formula": "Sr2MnTiO6", "space_group": "Pm-3m", "property": "band gap", "method": {"name": "HSE06, without phonons or spin–orbit coupling", "program": "dft", "known_error": "In our tests on 44 magnetic insulators of 3d metals, HSE06 missed the measured gap, mostly an edge of absorption, by 0.7 eV on average, and was usually too wide."}, "notes": ["The remaining notes are on the crystal's structure and ground state.", "r²SCAN+U can choose the wrong magnetic order, or give one to a crystal that really has none."], "values": {"band_gap_eV": 1.95, "gap_type": "direct", "valence_top_at": "Γ", "conduction_bottom_at": "Γ", "least_direct_gap_eV": 1.95, "sizes_of_the_largest_moments_within_atomic_spheres_μB": {"Mn": 2.59}}, "structure": {"cell": {"a": 7.71}, "sites": [["Sr", "8g", 0.247, 0.247, 0.247], ["Mn", "1a", 0, 0, 0], ["Mn", "3d", 0.5, 0, 0], ["Ti", "1b", 0.5, 0.5, 0.5], ["Ti", "3c", 0, 0.5, 0.5], ["O", "6e", 0.2489, 0, 0], ["O", "6f", 0.2489, 0.5, 0.5], ["O", "12h", 0.2455, 0.5, 0]], "relaxed_in": "r²SCAN+U (U = 1.7 eV on Mn and 1.4 eV on Ti)", "starting_structure": "a calculated one from the Materials Project"}, "ground_state": {"method": "r²SCAN+U", "program": "dft", "energy_above_hull_meV_per_atom": 16, "band_gap_eV": 0.91, "magnetic_order": "ferrimagnetic"}, "notes_on_the_results": {"notes": ["Both edges belong to the minority spin.", "The remaining notes are on the crystal's structure and ground state.", "The crystal lies 16 meV per atom above another structure of this formula, one from the Materials Project in space group Fm-3m."]}, "run_times": {"this_property": ["HSE06 single point with band energies (40 atoms, 3×3×3 k-mesh, bands at 2 k-points, spin-polarised): 57 s on 32 vCPUs (Intel Xeon)."]}}